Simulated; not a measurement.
{"formula": "CaEuI4", "space_group": "P2/m", "property": "magnetic ground state among collinear orders", "method": {"name": "r²SCAN+rVV10", "program": "dft", "known_error": "On compounds whose moments are Eu's in our tests, it told rightly whether a magnet has a net moment or is an antiferromagnet in 40 of 65, gave a net moment to 25 of the 51 antiferromagnets, and gave moments to all 6 that have no magnetic order. Its competing phases and elements may have used any of our builds. Put on one zero, their energies agreed within 0.13 meV per atom in nine of ten, but about one magnetic run in fifty ended in another state."}, "notes": ["The moments are spins alone, and a site's is that within a sphere whose radius is about 0.4 of its atom's shortest bond.", "The values with spin–orbit coupling rest on a further run, with no atom moved and the spins started along c. All the others leave it out.", "r²SCAN can make the volume of a compound of divalent Eu 5% too small.", "r²SCAN puts europium's filled 4f states too high, so the real gap may be much wider than r²SCAN's.", "With spin–orbit coupling a gap in r²SCAN+rVV10 is usually too narrow, so it needn't be nearer the real one than the gap without."], "caution": "Some of these results are doubtful; see the notes after them.", "values": {"magnetic_order": "ferromagnetic", "kind_of_order_is_decided_in_this_method": false, "net_moment_μB_per_formula_unit": 7.0, "magnetisation_T": 0.32, "site_moments_μB": {"Eu": 6.93}, "with_spin_orbit": {"sizes_of_spin_moments_μB": {"Eu": 6.9}, "net_spin_moment_μB_per_formula_unit": 6.98}, "without_it_on_the_same_k_points": {"sizes_of_spin_moments_μB": {"Eu": 6.93}, "net_spin_moment_μB_per_formula_unit": 7.0}, "list_of_orders": [{"order": "parallel spins", "energy_meV_per_magnetic_atom": 0}, {"order": "spins opposed in none of the Eu–Eu pairs at 4.56 Å, all at 7.48 Å and none at 7.92 Å", "energy_meV_per_magnetic_atom": 0.0}, {"order": "spins opposed in none of the Eu–Eu pairs at 4.56 Å, all at 7.48 Å and all at 7.92 Å", "energy_meV_per_magnetic_atom": 0.1}, {"order": "spins opposed in none of the Eu–Eu pairs at 4.56 Å, none at 7.48 Å and all at 7.92 Å", "energy_meV_per_magnetic_atom": 0.1}, {"order": "spins opposed in all of the Eu–Eu pairs at 4.56 Å, none at 7.48 Å and all at 7.92 Å", "energy_meV_per_magnetic_atom": 3.1}]}, "structure": {"cell": {"a": 7.918, "b": 4.557, "c": 7.48, "beta": 110.5}, "sites": [["Ca", "1a", 0, 0, 0], ["Eu", "1e", 0.5, 0.5, 0], ["I", "2m", 0.2385, 0, 0.7426], ["I", "2n", 0.2421, 0.5, 0.2535]], "relaxed_in": "r²SCAN+rVV10", "starting_structure": "a calculated one from the Alexandria database"}, "ground_state": {"method": "r²SCAN+rVV10", "program": "dft", "energy_above_hull_meV_per_atom": 10}, "notes_on_the_results": {"notes": ["By their coarse meshes of k-points, the list's energies can be several meV off.", "The magnetic order is undecided, since the lowest states are too close to rank with confidence. One of them has opposed spins and no net moment, and the values are for another.", "This is the lowest state found from 13 collinear starts. The list's distances and energies, per Eu, are from rougher runs with fewer k-points, on the structure relaxed from parallel spins. With the full k-points, and relaxed only where that promised a gain, the best other state lies within 0.1 meV per Eu of it. The gap depends on the order: in r²SCAN+rVV10 and on the same k-points, another state, with opposed spins and no net moment, has a gap that is 0.10 eV wider. In the rougher runs, an opposed order at +1.7 meV per Eu has a gap in r²SCAN+rVV10 that is 0.16 eV wider than parallel spins'. The list leaves out further states, from +1.7 up."]}}